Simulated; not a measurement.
{"formula": "Ca2Sn3", "space_group": "P4/mbm", "property": "relaxed structure and formation energy", "method": {"name": "r²SCAN", "program": "dft", "known_error": "On alloys and other crystals with few anions or none in our tests, it missed measured formation enthalpies by 0.05 eV per atom and volumes by 1.5% on average. Its competing phases and elements may have used any of our builds. Put on one zero, their energies agreed within 0.13 meV per atom in nine of ten, but about one magnetic run in fifty ended in another state."}, "notes": ["A learned potential took the relaxation's first steps, and DFT finished it. No distortion of lower symmetry was looked for, except any that an order of spins or orbitals brings, so the crystal may be unstable against one.", "The values with spin–orbit coupling rest on a further run, with no atom moved. All the others leave it out.", "The hull is built from a list of measured and predicted phases of these elements, in the same method. Most of those were relaxed by a learned potential and then loosely by DFT, which in a few left the potential's cell as it was.", "The states at the Fermi level are averaged over about 0.1 eV.", "A label such as Sn1 counts that element's sites, in the structure's order.", "The formation energy is relative to fcc Ca and grey Sn.", "Our list of phases has no other structure of this formula, so none was compared.", "r²SCAN puts grey tin, the reference for Sn, about 0.1 eV per atom too far below white tin, the metal (against the real difference in Mehl et al., arXiv:2010.07168). So a metal's formation energy can be about 0.1 eV too high for each Sn atom, as our fit to measured intermetallics also finds, with a wide scatter. That changes its energy above the hull only where elemental Sn is a competing phase."], "values": {"formation_energy_eV_per_atom": -0.576, "energy_above_hull_meV_per_atom": 53, "cohesive_energy_eV_per_atom": 3.37, "band_gap_eV": 0.0, "states_at_fermi_level_per_eV_per_atom": 0.42, "unenhanced_sommerfeld_coefficient_mJ_per_K2_per_mol_of_atoms": 0.99, "density_g_per_cm3": 4.96, "volume_Å3_per_atom": 29.21, "magnetic_order": "none", "formation_energy_with_spin_orbit_eV_per_atom": -0.577, "band_gap_with_spin_orbit_eV": 0.0, "states_at_fermi_level_with_spin_orbit_per_eV_per_atom": 0.42, "dimensions_of_bonding": 3, "is_polar": false, "nearest_neighbours_Å": {"Sn–Sn": 2.87, "Ca–Sn": 3.22}, "neighbours": {"Ca": "10 Sn (2 at 3.22, 4 at 3.36 and 4 at 3.74 Å) and 1 Ca at 3.88 Å", "Sn1": "4 Sn at 3.11 Å and 8 Ca at 3.74 Å", "Sn2": "3 Sn (1 at 2.87 and 2 at 3.11 Å) and 6 Ca (2 at 3.22 and 4 at 3.36 Å)"}, "lowest_mixture_of_other_formulas": [{"formula": "CaSn2", "space_group": "R-3m", "share_of_atoms": 0.6, "formation_energy_eV_per_atom": -0.548, "structure_is_by_analogy": true}, {"formula": "CaSn", "space_group": "Cmcm", "share_of_atoms": 0.4, "formation_energy_eV_per_atom": -0.75, "structure_is_from": "the Materials Project"}], "energy_above_that_mixture_meV_per_atom": 53}, "structure": {"cell": {"a": 7.899, "c": 4.682}, "sites": [["Ca", "4g", 0.1736, 0.6736, 0], ["Sn", "2b", 0, 0, 0.5], ["Sn", "4h", 0.3716, 0.8716, 0.5]], "relaxed_in": "r²SCAN", "before_relaxation": {"source": "a calculated one from the Alexandria database", "space_group": "P4/mbm", "cell": {"a": 7.916, "c": 4.715}, "sites": [["Ca", "4g", 0.1729, 0.6729, 0], ["Sn", "2b", 0, 0, 0.5], ["Sn", "4h", 0.3709, 0.8709, 0.5]]}}, "notes_on_the_results": {"notes": ["The relaxed crystal is itself among the listed phases, one from Alexandria.", "No moments survive from a start with parallel spins."]}, "run_times": {"relaxation_and_ground_state": ["The learned potential PET-MAD, first guess at the structure, which DFT may not use (10 atoms): 10 s on 4 vCPUs (AMD EPYC).", "r²SCAN single point, 4 runs (10 atoms): from 9 s (45 k-points, spin-polarised) to 16 s (300 k-points) on 4 vCPUs (AMD EPYC), summing to 49 s.", "r²SCAN relaxation, 2 runs (10 atoms, 4 steps): 8 s (128 k-points) and 10 s (300 k-points) on 16 vCPUs (AMD EPYC).", "r²SCAN single point with band energies (10 atoms, 160 k-points, bands at 98 k-points): 12 s on 16 vCPUs (AMD EPYC).", "r²SCAN single point with density of states (10 atoms, 64 k-points, 512-point k-mesh for the density of states): 21 s on 4 vCPUs (AMD EPYC).", "r²SCAN+SOC single point with density of states (10 atoms, 64 k-points, 512-point k-mesh for the density of states): 27 s on 16 vCPUs (AMD EPYC).", "Together these used 21 vCPU-minutes."]}}